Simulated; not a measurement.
{"formula": "BiB2O4F", "space_group": "P3_2", "property": "phonon spectrum", "method": {"name": "harmonic phonons by finite displacements in r²SCAN", "program": "The DFT code for the forces and phonopy 4.13 for the interpolation, with our own scripts for the force constants and sums", "known_error": "In our tests of r²SCAN on insulators without moments, the highest optical frequency at Γ, without any longitudinal shift, was typically 1.3% from the measured one (91 crystals) and the entropy at 298 K 1.2% (62), with nine in ten within about 6 and 4%, but one soft polar mode was 30% too low."}, "notes": ["The force constants are from frozen waves at 4 distinct wavevectors, on a superlattice that is at least 12 Å across.", "The LO–TO splitting is from Born charges and ε∞ found by perturbation theory with r²SCAN.", "The optical frequencies at Γ are without the shift of the longitudinal modes.", "The sums over the modes are given whether or not the crystal survives to each temperature, and leave out anharmonicity and thermal expansion.", "An instability between the calculated wavevectors could be missed, as could a weak one to a uniform strain.", "The Debye temperature is that of a Debye spectrum with the same mean frequency, and can lie far from the usual one, which rests on the sound waves.", "The dispersion's lines are in the reciprocal axes of the conventional cell, and run from Γ up to the wave that doubles the primitive cell. A point with * is interpolated, which is least sure for the lowest branches, and can make a real mode imaginary. At ζ = 0 the longitudinal modes have their shift for that direction.", "The vibrations are calculated without spin–orbit coupling, which can shift them with such heavy atoms.", "The remaining notes are on the crystal's structure and ground state.", "With spin–orbit coupling a gap in r²SCAN is usually too narrow, so it needn't be nearer the real one than the gap without."], "structure": {"cell": {"a": 6.722, "c": 6.47}, "sites": [["Bi", "3a", 0.0393, 0.4331, 0], ["B", "3a", 0.017, 0.3965, 0.4506], ["B", "3a", 0.0237, 0.9035, 0.0018], ["O", "3a", 0.0375, 0.0946, 0.886], ["O", "3a", 0.149, 0.5914, 0.3149], ["O", "3a", 0.1529, 0.3528, 0.6007], ["O", "3a", 0.3108, 0.1089, 0.6404], ["F", "3a", 0.5763, 0.1445, 0.9025]], "relaxed_in": "r²SCAN", "starting_structure": "a measured one from the Crystallography Open Database"}, "values": {"has_imaginary_modes": false, "highest_frequency_cm-1": 1177, "optical_frequencies_at_gamma_cm-1": [81, 86, 86, 101, 101, 104, 123, 127, 127, 142, 159, 159, 169, 169, 170, 177, 243, 243, 265, 265, 291, 316, 323, 323, 377, 412, 440, 440, 448, 477, 477, 507, 507, 538, 548, 548, 577, 577, 588, 607, 650, 650, 666, 714, 714, 753, 763, 763, 851, 851, 853, 876, 892, 892, 927, 927, 940, 968, 968, 974, 979, 1003, 1025, 1025, 1050, 1063, 1063, 1144, 1144], "highest_longitudinal_frequency_at_gamma_cm-1": 1164, "frequencies_at_zone_boundary_cm-1": {"A": [55, 66, 66, 77, 93, 93, 97, 111, 111, 132, 132, 133, 156, 156, 159, 164, 164, 186, 224, 252, 252, 289, 289, 300, 318, 323, 323, 402, 402, 419, 438, 438, 464, 464, 469, 487, 549, 549, 554, 573, 573, 586, 634, 634, 681, 681, 699, 722, 731, 731, 779, 850, 850, 877, 887, 887, 906, 919, 942, 942, 960, 980, 980, 1004, 1004, 1012, 1044, 1044, 1086, 1115, 1170, 1170], "M": [57, 61, 71, 75, 79, 91, 103, 113, 116, 120, 127, 134, 137, 156, 170, 174, 185, 193, 203, 240, 251, 261, 277, 293, 305, 322, 351, 378, 424, 431, 437, 458, 472, 478, 500, 517, 542, 545, 548, 571, 574, 599, 607, 645, 650, 665, 708, 712, 748, 758, 762, 849, 857, 865, 877, 892, 914, 923, 930, 945, 963, 979, 985, 994, 1006, 1027, 1037, 1062, 1082, 1125, 1131, 1154], "L": [59, 68, 70, 76, 83, 93, 99, 108, 116, 119, 130, 137, 157, 165, 178, 184, 190, 202, 232, 248, 258, 277, 291, 304, 310, 328, 339, 393, 400, 423, 440, 446, 457, 465, 480, 490, 550, 553, 558, 567, 577, 579, 632, 637, 667, 670, 683, 718, 724, 733, 779, 847, 860, 879, 886, 891, 921, 926, 941, 953, 960, 973, 976, 993, 1001, 1013, 1032, 1057, 1086, 1122, 1147, 1177]}, "dispersion_cm-1": {"(ζ, 0, 0)": {"ζ = 0": [0, 0, 0, 81, 86, 89, 101, 104, 104, 123, 127, 131, 142, 159, 167, 169, 170, 177, 224, 243, 247, 265, 279, 291, 316, 323, 325, 377, 412, 440, 441, 448, 477, 481, 507, 508, 538, 548, 548, 577, 579, 588, 607, 650, 650, 666, 714, 719, 753, 763, 776, 851, 853, 857, 876, 892, 901, 927, 940, 946, 968, 974, 979, 997, 1003, 1025, 1045, 1050, 1063, 1135, 1144, 1157], "ζ = 1/4*": [38, 43, 61, 79, 83, 90, 98, 107, 112, 123, 126, 132, 144, 161, 164, 170, 178, 187, 214, 245, 246, 262, 279, 289, 315, 323, 334, 377, 419, 434, 439, 453, 474, 478, 504, 511, 540, 548, 549, 573, 575, 595, 607, 648, 650, 666, 711, 715, 750, 760, 770, 848, 856, 861, 877, 893, 905, 925, 937, 946, 965, 978, 983, 996, 1004, 1020, 1043, 1056, 1073, 1131, 1138, 1156], "ζ = 1/2": [57, 61, 71, 75, 79, 91, 103, 113, 116, 120, 127, 134, 137, 156, 170, 174, 185, 193, 203, 240, 251, 261, 277, 293, 305, 322, 351, 378, 424, 431, 437, 458, 472, 478, 500, 517, 542, 545, 548, 571, 574, 599, 607, 645, 650, 665, 708, 712, 748, 758, 762, 849, 857, 865, 877, 892, 914, 923, 930, 945, 963, 979, 985, 994, 1006, 1027, 1037, 1062, 1082, 1125, 1131, 1154]}, "(ζ, ζ, 0)": {"ζ = 0": [0, 0, 0, 81, 86, 89, 101, 104, 104, 123, 127, 131, 142, 159, 167, 169, 170, 177, 224, 243, 247, 265, 279, 291, 316, 323, 325, 377, 412, 440, 441, 448, 477, 481, 507, 508, 538, 548, 548, 577, 579, 588, 607, 650, 650, 666, 714, 719, 753, 763, 776, 851, 853, 857, 876, 892, 901, 927, 940, 946, 968, 974, 979, 997, 1003, 1025, 1045, 1050, 1063, 1135, 1144, 1157], "ζ = 1/3*": [60, 67, 68, 70, 73, 86, 107, 110, 115, 125, 127, 129, 145, 158, 161, 184, 187, 188, 198, 237, 247, 266, 282, 291, 304, 323, 357, 377, 421, 435, 440, 456, 475, 476, 503, 517, 539, 544, 549, 570, 577, 600, 605, 646, 648, 664, 708, 712, 751, 754, 758, 849, 860, 863, 877, 897, 913, 923, 926, 941, 963, 980, 986, 988, 1019, 1021, 1038, 1069, 1098, 1111, 1133, 1143], "ζ = 1/2": [57, 61, 71, 75, 79, 91, 103, 113, 116, 120, 127, 134, 137, 156, 170, 174, 185, 193, 203, 240, 251, 261, 277, 293, 305, 322, 351, 378, 424, 431, 437, 458, 472, 478, 500, 517, 542, 545, 548, 571, 574, 599, 607, 645, 650, 665, 708, 712, 748, 758, 762, 849, 857, 865, 877, 892, 914, 923, 930, 945, 963, 979, 985, 994, 1006, 1027, 1037, 1062, 1082, 1125, 1131, 1154]}, "(0, 0, ζ)": {"ζ = 0": [0, 0, 0, 81, 86, 86, 101, 101, 108, 126, 127, 127, 147, 159, 159, 169, 169, 171, 229, 243, 243, 265, 265, 292, 323, 323, 324, 379, 414, 440, 440, 451, 477, 477, 507, 507, 538, 548, 548, 577, 577, 596, 615, 650, 650, 667, 714, 714, 753, 763, 763, 851, 851, 855, 880, 892, 892, 927, 927, 943, 968, 968, 976, 1002, 1025, 1025, 1033, 1063, 1063, 1144, 1144, 1164], "ζ = 1/4*": [36, 38, 66, 79, 79, 93, 102, 102, 114, 126, 127, 136, 146, 157, 160, 166, 175, 180, 234, 236, 247, 276, 278, 285, 323, 324, 324, 385, 419, 427, 436, 450, 464, 474, 492, 495, 544, 545, 553, 578, 579, 583, 622, 639, 661, 685, 705, 719, 737, 744, 779, 848, 853, 865, 883, 888, 902, 920, 934, 945, 962, 976, 976, 1003, 1016, 1020, 1035, 1052, 1078, 1124, 1162, 1167], "ζ = 1/2": [55, 66, 66, 77, 93, 93, 97, 111, 111, 132, 132, 133, 156, 156, 159, 164, 164, 186, 224, 252, 252, 289, 289, 300, 318, 323, 323, 402, 402, 419, 438, 438, 464, 464, 469, 487, 549, 549, 554, 573, 573, 586, 634, 634, 681, 681, 699, 722, 731, 731, 779, 850, 850, 877, 887, 887, 906, 919, 942, 942, 960, 980, 980, 1004, 1004, 1012, 1044, 1044, 1086, 1115, 1170, 1170]}}, "density_of_states": {"bin_width_cm-1": 100, "percent_of_modes": [9, 16, 8, 6, 10, 9, 6, 6, 7, 11, 7, 4]}, "mean_frequency_cm-1": 542, "mean_frequency_by_element_cm-1": {"Bi": 107, "B": 847, "O": 552, "F": 325}, "debye_temperature_of_the_mean_frequency_K": 1039, "widest_gap_cm-1": 62, "branch_groups": [{"branches": 27, "range_cm-1": [0, 357], "kinetic_energy_percent": {"O": 39, "Bi": 33, "F": 22}}, {"branches": 9, "range_cm-1": [377, 518], "kinetic_energy_percent": {"O": 78, "F": 13}}, {"branches": 3, "range_cm-1": [536, 558], "kinetic_energy_percent": {"O": 66, "F": 23, "B": 11}}, {"branches": 12, "range_cm-1": [565, 783], "kinetic_energy_percent": {"O": 72, "B": 21}}, {"branches": 21, "range_cm-1": [845, 1177], "kinetic_energy_percent": {"B": 61, "O": 37}}], "zero_point_energy_meV_per_atom": 100.8, "vibrational_free_energy_meV_per_atom": {"50 K": 101, "100 K": 99, "200 K": 91, "298 K": 79, "600 K": 10, "1000 K": -131}, "vibrational_entropy_J_per_K_mol_atoms": {"50 K": 1.4, "100 K": 4.4, "200 K": 10.1, "298 K": 15.3, "600 K": 28.0, "1000 K": 39.3}, "isochoric_heat_capacity_J_per_K_mol_atoms": {"50 K": 2.8, "100 K": 6.0, "200 K": 10.9, "298 K": 14.8, "600 K": 21.0, "1000 K": 23.3}, "isochoric_specific_heat_at_298_K_J_per_g_K": 0.378, "mean_on_site_force_constant_N_per_m": {"Bi": 205, "B": 502, "O": 362, "F": 175}, "rms_displacement_along_one_axis_at_298_K_Å": {"Bi": 0.073, "B": 0.072, "O": 0.085, "F": 0.117}, "rms_displacement_along_one_axis_at_0_K_Å": {"Bi": 0.03, "B": 0.05, "O": 0.054, "F": 0.066}, "rms_displacement_by_axis_at_298_K_Å": {"Bi": {"c": 0.074, "perpendicular to c": 0.073}, "B": {"c": 0.071, "perpendicular to c": 0.072}, "O": {"c": 0.081, "perpendicular to c": 0.087}, "F": {"c": 0.108, "perpendicular to c": 0.121}}}, "ground_state": {"method": "r²SCAN", "program": "dft", "energy_above_hull_meV_per_atom": 0, "magnetic_order": "none"}, "notes_on_the_results": {"notes": ["The zone's boundary is listed only where a wave doubles the cell. The softest mode there has 78% of its kinetic energy on Bi and 13% on O, and moves the atoms mostly perpendicular to c.", "The remaining notes are on the crystal's structure and ground state.", "Without spin–orbit coupling, a wide gap in r²SCAN of an oxide of Bi is typically within about 10% of the measured edge of absorption."]}, "run_times": {"this_property": ["r²SCAN single point, 49 runs (24 atoms, 48 k-points): 18 to 32 s each on 4 vCPUs (AMD EPYC), summing to 19 min.", "r²SCAN single point, 168 runs (48 atoms, 24 k-points): 15 to 42 s each on 16 vCPUs, summing to 57 min.", "r²SCAN DFPT permittivity and Born charges with their ground state (24 atoms, 4×4×4 k-mesh, further k-points of its own for the field's response): 11 s on 16 vCPUs (AMD EPYC).", "phonopy, phonon spectrum and thermal properties from given force constants (24 atoms): 11 s on 4 vCPUs (AMD EPYC).", "phonopy, phonon density of states from given force constants (24 atoms): 6 s on 4 vCPUs (AMD EPYC).", "phonopy, phonon dispersion from given force constants (24 atoms): 2 s on 4 vCPUs (AMD EPYC).", "Together these used 17 vCPU-hours."]}}